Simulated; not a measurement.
{"formula": "KZn2(BO3)Cl2", "space_group": "R32", "property": "point defect", "of": {"defect": "N on O's site"}, "method": {"name": "r²SCAN supercell at one k-point, searched from several starting structures in PBEsol, corrected for its size, and set against HSE06's band edges", "program": "VASP 6.6.1, with our DFT code for the band edges and the permittivity, our DFT code for the search for higher spins, and pydefect 0.10.1 for the correction", "known_error": "Twenty-four acceptors' levels were 0.26 eV from measured ones on average, and mostly too deep; formation energies were 0.5 eV off for Schottky and Frenkel pairs, nearly all in halides, and a like calculation of neutral oxygen vacancies was 0.8 eV off."}, "notes": ["Charges from +1 to −1 were calculated, in a supercell of 54 atoms whose images lie 9.9 Å apart. There, at one mean-value k-point, away from Γ, VASP relaxed ten defect structures with PBEsol, and then, with r²SCAN, the best at each charge that the defect held. A relaxation stops, often at its first step in the second functional, once it is predicted to gain under 4 meV more in the first or 8 meV in the second, and that gain is counted. One that runs out of steps may have up to 50 meV left. The size correction (after Kumagai and Oba) uses a static permittivity of 4.6 to 5.6 by axis.", "The remaining notes are on the crystal's structure and ground state.", "The gap in r²SCAN is typically 20 to 30% too narrow, by our tests."], "caution": "Some of these results are doubtful; see the notes after them.", "values": {"host_band_gap_eV": 5.59, "stable_charges": null, "transition_levels": [{"charges": "+1/0", "above_valence_band_eV": null, "below_conduction_band_eV": null}, {"charges": "0/-1", "above_valence_band_eV": 3.11, "below_conduction_band_eV": 2.48}], "formation_energy_with_fermi_level_at_valence_band_top_eV": {"+1": null, "0": 2.23, "-1": 5.33}, "formation_energy_with_fermi_level_in_mid_gap_eV": 2.23, "growth_for_these_energies": {"favours_the_defect": "most", "chemical_potentials_from_elements_at_0_K_eV": {"N": -1.03, "O": -3.31}, "in_equilibrium_with": ["N₂ gas at 1000 K and 1 bar", "elemental Zn", "solid K₂ZnCl₄", "solid BN from the Materials Project"]}, "unpaired_electrons": {"+1": null, "0": 1, "-1": 0}, "capture_of_a_carrier": {"charge_before": -1, "captures": "hole", "zero_phonon_line_eV": 3.11, "relaxation_energy_eV": 1.04, "mean_phonon_energy_meV": 88, "huang_rhys_factor": null, "classical_barrier_to_nonradiative_capture_eV": 1.04, "emission_peak_if_radiative_eV": 2.07, "emission_width_at_300_K_eV": 0.74}}, "structure": {"cell": {"a": 4.948, "c": 26.383}, "sites": [["K", "3a", 0, 0, 0], ["Zn", "6c", 0, 0, 0.1944], ["B", "3b", 0, 0, 0.5], ["O", "9e", 0.2774, 0, 0.5], ["Cl", "6c", 0, 0, 0.2798]], "relaxed_in": "r²SCAN", "starting_structure": "a calculated one from the Materials Project"}, "ground_state": {"method": "r²SCAN", "program": "our DFT code", "energy_above_hull_meV_per_atom": 0, "magnetic_order": "none"}, "notes_on_the_results": {"notes": ["Aligned by the mean electrostatic potential, HSE06's valence-band top lies 0.91 eV below r²SCAN's, and its conduction-band bottom 0.34 eV above r²SCAN's, whose gap is 4.34 eV with the supercell's settings. Unless it is said below, a deep level stays put while those edges move, so its depth changes by that edge's shift.", "At a charge of −1, it has 1 B at 1.38 Å and 2 Zn at 1.88 Å, where O had 1 B at 1.37 Å and 2 Zn at 1.95 Å. At a charge of 0, with one unpaired electron and 76% of the atoms' spin on one N, it has 1 B at 1.45 Å and 2 Zn at 1.96 Å, where O had 1 B at 1.37 Å and 2 Zn at 1.95 Å. At a charge of +1, with two unpaired electrons and 58% of the atoms' spin on one N, it has 1 B at 1.49 Å and 2 Zn at 2.01 Å, where O had 1 B at 1.37 Å and 2 Zn at 1.95 Å.", "Where a closed shell's last filled and first empty orbitals lay close in energy and were at least partly localised, our DFT code relaxed it in r²SCAN both without spin and as a triplet. For the charge of +1, where they lay 0.22 eV apart, the triplet was then relaxed in VASP too, and there it lies 0.47 eV lower than the closed shell, and so takes its place. No state with opposed spins and no net moment was sought.", "At a charge of −1 the defect can capture a hole from the valence-band top, which frees 3.11 eV. The atoms then move, by 5.2 amu^½ Å in mass-weighted distance, and give 1.04 eV to phonons, so the emission peaks at 2.07 eV. Of that relaxation, 0.38 eV is the correction for the cell's size, mostly for the ions' polarisation beyond it. The motion and its forces are only those within the cell. By the forces that set off that motion, the phonons' mean energy is 88 meV, and so the Huang–Rhys factor is 12. That makes the band 0.71 eV wide at half its height in the cold, and 0.74 eV at 300 K. The two states' parabolas cross 1.0 eV up, which is the classical barrier to capture without light. Any error in HSE06's gap passes into these energies. Stiff modes rule the phonons' mean energy, and far softer ones the atoms' motion, so that Huang–Rhys factor can't be trusted. The hole is taken from its band's edge, though by this method it first traps itself in this crystal, by 0.42 eV, which would lower the zero-phonon line by as much. In our tests in GaN, this method's emission peaks were 0.15 to 0.9 eV too low.", "This method gives each carrier all of its band edge's move from r²SCAN to HSE06, or none of it, though a carrier may really take a part. Carriers that several atoms near the defect share are given none, which may leave the calculated state too low at a charge of +1. So the energy at a charge of +1 turns on that, and isn't settled. That leaves the list of stable charges and the level (+1/0) unsettled.", "Cl₂, N₂ and O₂ are taken as no richer than at 1000 K and 1 bar, and all else is at 0 K. With the Fermi level less than 0.25 eV below the conduction-band bottom its energy is below zero, so it would form until it had pushed the Fermi level back.", "Each charge's spin was chosen at a k-point that splits degenerate levels, and in PBEsol unless another came close there or a triplet was run as above, so a higher one may be the true one. Only the nearest neighbours are listed, so longer bonds may be left out. HSE06 often makes so wide a gap too narrow, by a few tenths of an eV or, in the widest, by over 2 eV, so levels may lie further from one edge or both than is given, and one just inside the true gap may be missed. The edges' error also passes into the formation energies of charged states, and of those with a shallow or localised carrier.", "With two or more holes, this defect may have a lower structure than the search found, since the atoms around it can then bond or move in more ways than were tried. So the values that this is likeliest to change aren't given, and the others are for the structures that were found."]}, "run_times": {"this_property": ["Our DFT code, r²SCAN single point (9 atoms, 50 k-points): 5 s on 4 vCPUs (AMD EPYC).", "Our DFT code, HSE06 single point with band energies (9 atoms, 32 k-points, bands at 1 k-point): 23 s on 16 vCPUs (AMD EPYC).", "Our DFT code, r²SCAN single point with band energies (9 atoms, 108 k-points, bands at 4 k-points): 5 s on 4 vCPUs (AMD EPYC).", "Our DFT code, r²SCAN DFPT Γ-point phonons, permittivity and Born charges with their ground state (9 atoms, 50 k-points, further k-points of its own for the field's response): 16 s on 16 vCPUs (AMD EPYC).", "pydefect, finite-size charge corrections, 11 runs: 2 to 3 s each on 4 vCPUs (AMD EPYC), summing to 29 s.", "Our DFT code, r²SCAN relaxation of a supercell's atoms, to compare its spins, 2 runs (54 atoms, 1 k-point): 71 s (2 steps) and 9.2 min (spin-polarised, 6 steps) on 4 vCPUs (Intel Xeon).", "Its runs, timed or not, include those on the perfect crystal, and any on an element, but not those behind its hull of competing phases."]}}